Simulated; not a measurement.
{"formula": "KBaTaO4", "space_group": "I4mm", "property": "electric field gradients and quadrupole couplings", "method": {"name": "r²SCAN", "program": "dft", "known_error": "In our tests on 74 crystals, 83 quadrupole couplings of various elements lay typically 10% from the measured ones, and within 25% four times in five, though small ones can be far off."}, "notes": ["The gradients are for atoms at rest. Vzz is the tensor's principal value of largest size. A coupling is the size of eQVzz/h, for the isotope's tabulated quadrupole moment Q (Stone, IAEA, INDC(NDS)-0833, 2021). A site's number counts its element's sites in the structure's order.", "Spin–orbit coupling is left out, which can move the gradients at and beside Ta. In our tests it moved some heavy elements' by next to nothing, and Bi's in Bi₂Se₃ by over half.", "The remaining notes are on the crystal's structure and ground state.", "The gap in r²SCAN is typically 20 to 30% too narrow, by our tests."], "caution": "Some of these results are doubtful; see the notes after them.", "structure": {"cell": {"a": 4.019, "c": 13.487}, "sites": [["K", "2a", 0, 0, 0], ["Ba", "2a", 0, 0, 0.305], ["Ta", "2a", 0, 0, 0.6453], ["O", "2a", 0, 0, 0.504], ["O", "2a", 0, 0, 0.7964], ["O", "4b", 0, 0.5, 0.1531]], "relaxed_in": "r²SCAN", "starting_structure": "a calculated one from the Alexandria database"}, "values": {"sites": {"K": {"Vzz_1e21_V_per_m2": -0.03, "asymmetry": 0.0, "Vzz_axis": "along c (towards a neighbouring O)", "isotope": "39K", "quadrupole_coupling_size_MHz": 0.044, "highest_NQR_line_MHz": 0.022}, "Ba": {"Vzz_1e21_V_per_m2": -3.42, "asymmetry": 0.0, "isotope": "137Ba", "quadrupole_coupling_size_MHz": 19.5, "highest_NQR_line_MHz": 9.76}, "Ta": {"Vzz_1e21_V_per_m2": -29.2, "asymmetry": 0.0, "isotope": "181Ta", "quadrupole_coupling_size_MHz": 2236, "highest_NQR_line_MHz": 479}, "O1": {"Vzz_1e21_V_per_m2": -2.17, "asymmetry": 0.0, "isotope": "17O", "quadrupole_coupling_size_MHz": 1.34, "highest_NQR_line_MHz": 0.403}, "O2": {"Vzz_1e21_V_per_m2": -0.43, "asymmetry": 0.0, "isotope": "17O", "quadrupole_coupling_size_MHz": 0.266, "highest_NQR_line_MHz": 0.08}, "O3": {"Vzz_1e21_V_per_m2": -2.74, "asymmetry": 0.86, "isotope": "17O", "quadrupole_coupling_size_MHz": 1.7, "highest_NQR_line_MHz": 0.459}}}, "ground_state": {"method": "r²SCAN", "program": "dft", "energy_above_hull_meV_per_atom": 0, "magnetic_order": "none"}, "notes_on_the_results": {"notes": ["Where the asymmetry is near 1, Vzz's sign and axis say little."]}, "run_times": {"this_property": ["r²SCAN single point with electric field gradients (7 atoms, 400 k-points): 14 s on 4 vCPUs (Intel Xeon)."]}}